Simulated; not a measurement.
{"formula": "LaMoO5", "space_group": "P2_1/c", "property": "elastic stiffness", "method": {"name": "r²SCAN, from the stresses under strains of about 1% with the atoms relaxed, at 0 K", "program": "dft", "known_error": "In our tests of r²SCAN on semiconductors and insulators without moments, the bulk modulus was typically 6% from the measured one (167 crystals), and the shear modulus 4%, mostly too high (57)."}, "notes": ["The constants are the independent ones, in Voigt's notation, with x along a and y in the plane of a and b.", "The first three moduli are a polycrystal's, as Hill's means of Reuss's and Voigt's bounds, and they give the sound speeds and the Debye temperature. The hydrostatic bulk modulus is a single crystal's, in the limit of zero pressure. The minimum conductivity is Cahill's estimate of what vibrations alone would carry in the same solid fully disordered, at high temperature, and isn't the crystal's.", "An elastically stable crystal can still have unstable vibrations.", "The remaining notes are on the crystal's structure and ground state.", "The gap in r²SCAN is typically 20 to 30% too narrow, by our tests."], "caution": "Some of these results are doubtful; see the notes after them.", "structure": {"cell": {"a": 5.417, "b": 13.11, "c": 7.163, "beta": 115.57}, "sites": [["La", "4e", 0.1591, 0.0686, 0.2844], ["Mo", "4e", 0.4157, 0.1329, 0.8544], ["O", "4e", 0.0466, 0.5516, 0.9859], ["O", "4e", 0.2142, 0.0564, 0.9497], ["O", "4e", 0.2844, 0.6601, 0.4278], ["O", "4e", 0.2613, 0.2495, 0.2577], ["O", "4e", 0.4842, 0.5749, 0.8299]], "relaxed_in": "r²SCAN", "starting_structure": "a calculated one from the Alexandria database"}, "values": {"bulk_modulus_GPa": 47.1, "shear_modulus_GPa": 18.5, "young_modulus_GPa": 49.0, "poisson_ratio": 0.33, "elastically_stable": true, "elastic_constants_GPa": {"C11": 81.6, "C12": 58.1, "C13": 34.7, "C22": 101, "C23": 19.6, "C33": 86.4, "C44": 8.7, "C55": 30.6, "C66": 21.2, "C15": -12.0, "C25": -14.9, "C35": -27.8, "C46": 5.5}, "density_g_per_cm3": 4.56, "hydrostatic_bulk_modulus_GPa": 39.3, "bulk_modulus_bounds_GPa": [39.3, 54.9], "shear_modulus_bounds_GPa": [14.4, 22.6], "universal_anisotropy_index": 3.2, "bulk_over_shear_modulus": 2.55, "young_moduli_along_x_y_z_GPa": [41.0, 56.7, 52.0], "linear_compressibilities_along_x_y_z_per_TPa": [3.18, 7.94, 14.3], "longitudinal_sound_speed_km_per_s": 3.97, "transverse_sound_speed_km_per_s": 2.01, "mean_sound_speed_km_per_s": 2.26, "debye_temperature_K": 265, "minimum_lattice_thermal_conductivity_W_per_m_K": 0.69}, "ground_state": {"method": "r²SCAN", "program": "dft", "energy_above_hull_meV_per_atom": 59, "magnetic_order": "none"}, "notes_on_the_results": {"notes": ["The crystal is so anisotropic that its polycrystal's moduli are only a rough guide."]}, "run_times": {"this_property": ["r²SCAN relaxation in a fixed cell for the elastic constants, 9 runs (28 atoms, 48 k-points): from 21 s (4 steps) to 45 s (6 steps) on 16 vCPUs (AMD EPYC), summing to 5.8 min."]}}